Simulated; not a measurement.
{"formula": "Y3ScO6", "space_group": "R-3", "property": "point defect", "of": {"defect": "Y on Sc's site", "site": ["Sc", "3b", 0, 0, 0.5]}, "method": {"name": "DD-RSH-CAM supercell at one k-point, with the atoms relaxed from where r²SCAN left them after a search in PBEsol, and corrected for its size, with r²SCAN's changes of energy in a larger supercell of 180 atoms", "program": "VASP 6.6.1, with our DFT code for the band gap and the permittivities, and pydefect 0.10.1 for the correction", "known_error": "This sort of defect wasn't checked systematically, but donors' levels deeper than 0.1 eV were 0.4 eV from measured ones on average, and anion vacancies' 0.2 eV; those tests had no larger supercell and no relaxation in the hybrid."}, "notes": ["The remaining notes are on the crystal's structure and ground state.", "The gap in r²SCAN is typically 20 to 30% too narrow, by our tests."], "caution": "Some of these results are doubtful; see the notes after them.", "values": {"host_band_gap_eV": 7.54, "stable_charges": null, "transition_levels": [{"charges": "+2/+1", "above_valence_band_eV": null, "below_conduction_band_eV": null}, {"charges": "+1/0", "above_valence_band_eV": null, "below_conduction_band_eV": null}, {"charges": "0/-1", "above_valence_band_eV": 6.86, "below_conduction_band_eV": 0.68}, {"charges": "-1/-2", "above_valence_band_eV": 7.07, "below_conduction_band_eV": 0.48}]}, "structure": {"cell": {"a": 9.444, "c": 10.956}, "sites": [["Y", "18f", 0.0412, 0.267, 0.2058], ["Sc", "3a", 0, 0, 0], ["Sc", "3b", 0, 0, 0.5], ["O", "18f", 0.0278, 0.1856, 0.8797], ["O", "18f", 0.0274, 0.2092, 0.4033]], "relaxed_in": "r²SCAN", "starting_structure": "a calculated one from the Materials Cloud three-dimensional crystals database, as copied in the data set Massive Atomic Diversity"}, "ground_state": {"method": "r²SCAN", "program": "our DFT code", "energy_above_hull_meV_per_atom": 0, "magnetic_order": "none"}, "notes_on_the_results": {"notes": ["Charges from +2 to −2 were calculated, in a supercell of 80 atoms whose images lie 11.0 Å apart. There, at one mean-value k-point, away from Γ, VASP relaxed 38 defect structures with PBEsol, and then, with r²SCAN, the best at each charge that the defect held. A relaxation stops, often at its first step in the second functional, once it is predicted to gain under 4 meV more in the first or 8 meV in the second, and that gain is counted. One that runs out of steps may have up to 50 meV left. The size correction (after Kumagai and Oba) uses a static permittivity of 12.2 to 13.6 by axis. Each of two sites of Sc had its own search through the charges. The numbers here are for the site Sc2, on which the defect costs least in r²SCAN, to within 0.1 eV, in mid-gap.", "VASP then relaxed the perfect cell and five of the defect's structures in DD-RSH-CAM, on the same lattice. The perfect cell's atoms moved by up to 0.02 Å, which gained 0.05 eV, and the defect's structures were given the same moves beforehand. The valence-band top is the perfect cell's highest level, moved by r²SCAN's step from its k-point to the true top. The gap of 7.54 eV is DD-RSH-CAM's by our DFT code on r²SCAN's structure, less the 0.03 eV by which relaxing narrowed it at the cell's k-point. DD-RSH-CAM's share of exact exchange falls from 100% at short range to 26% at long range, which is the inverse of the crystal's electronic permittivity, and is half way between at 0.3 Å.", "The study in r²SCAN has these doubts. A hole traps itself beside it by 0.53 eV, and in the perfect crystal by 0.48 eV, so the defect hardly binds it, and the energy and levels at a charge of +1 aren't counted. The hybrid started only from its structures, so a level beside a charge of +1 isn't settled here either.", "With r²SCAN, VASP also relaxed the states that are stable or nearly so in a larger supercell, of 180 atoms whose images lie 14.5 Å apart, and corrected them likewise. That changed their energies by −0.03 eV at +1, −0.01 eV at 0, +0.02 eV at −1 and +0.06 eV at −2. DD-RSH-CAM wasn't run in that cell, and its energies at those charges are given the same changes.", "As the Fermi level rises through the gap, the defect's charge seems to go from +2 to +1, then 0, then −1, then −2. (+2/+1) isn't settled, and came out 0.97 eV above the valence-band top and 6.57 eV below the conduction-band bottom. (+1/0) isn't settled, and came out 1.37 eV above the valence-band top and 6.17 eV below the conduction-band bottom. (0/−1) lies 6.86 eV above the valence-band top and 0.68 eV below the conduction-band bottom. (−1/−2) lies 7.07 eV above the valence-band top and 0.48 eV below the conduction-band bottom.", "Counting from the valence-band top, the study from r²SCAN's energies, in HSE06's gap of 6.2 eV, has (+1/0) at 0.53 eV; (0/−1) at 5.75 eV; (−1/−2) at 6.01 eV. That puts (+1/0) 5.69 eV, (0/−1) 0.47 eV and (−1/−2) 0.21 eV below HSE06's conduction-band bottom. That study's energy at a charge of +1 isn't plain r²SCAN's, whose self-interaction tends to spread a carrier. The trapped hole's energy is taken from its orbital, as calculated in the same structure without that carrier. Not all of that study's levels are settled.", "At a charge of 0, it has 6 O at 2.24 Å, where Sc had 6 O at 2.14 Å. At a charge of −1, with one unpaired electron and 72% of the atoms' spin on four Y, it has 6 O at 2.25 to 2.31 Å, where Sc had 6 O at 2.14 Å. At a charge of +1, with one unpaired electron and 79% of the atoms' spin on one O, it has 6 O at 2.23 to 2.30 Å, where Sc had 6 O at 2.14 Å. At a charge of −2, it has 6 O at 2.25 to 2.35 Å, where Sc had 6 O at 2.14 Å. At a charge of +2, it has 6 O at 2.12 to 2.31 Å, where Sc had 6 O at 2.14 Å, and one O atom has moved 1.9 Å off its site.", "The defect's own relaxation in DD-RSH-CAM gained 0.10 eV at +2, 0.13 eV at +1, 0.01 eV at 0, 0.01 eV at −1 and 0.02 eV at −2. With self-interaction taken out, the study in r²SCAN traps a hole 0.53 eV from the valence-band top, at a charge of +1. Methods can differ by half an eV or more on such a carrier, even on one structure.", "The following capture's numbers are only for information, and aren't settled, since its level isn't. At a charge of +1 the defect can capture an electron from the conduction-band bottom, which frees 6.17 eV. The atoms then move, by 2.9 amu^½ Å in mass-weighted distance, and give 1.39 eV to phonons, so the emission peaks at 4.78 eV. Of that relaxation, 0.26 eV is the correction for the cell's size, mostly for the ions' polarisation beyond it. The motion and its forces are only those within the cell. By the forces that set off that motion, the phonons' mean energy is 50 meV, and so the Huang–Rhys factor is 28. That makes the band 0.62 eV wide at half its height in the cold, and 0.72 eV at 300 K. The two states' parabolas cross 4.1 eV up, which is the classical barrier to capture without light. Any error in DD-RSH-CAM's gap passes into these energies.", "The levels on the other site are only for information, and are from r²SCAN's energies in the first supercell, counted from HSE06's valence-band top. On Sc1 it costs 0.58 eV more in mid-gap, and has (+1/0) at 0.46 eV; (0/−2) at 5.88 eV.", "An electron that might trap itself beside it wasn't sought. This Y has its usual valence at a charge of 0, so at −2 the last electrons may be trapped on the host's atoms beside it. This Y has no valence electron left to give once the defect's charge is 0, so at +2 the further holes are on the host's atoms, some of which may have formed a new bond. Only the nearest neighbours are listed, so longer bonds may be left out. An element's sites are numbered in the order in which the structure lists them.", "The charge −1 is stable by only 0.10 eV, which is within this method's error, so it may not be stable at all. In the study in r²SCAN, the last electron at a charge of −1 and −2 is bound hardly more deeply, if at all, than one that traps itself in the perfect crystal, which gains 0.56 eV with its self-interaction avoided. So it may belong or pass to the host, and those charges may not be stable. In our tests on nine oxides of Zn, Cd or main-group metals, DD-RSH-CAM's gap was always wider than the measured one, by 0.7 eV on average. So this gap may be too wide, and levels may lie nearer one edge or both than is given."]}, "run_times": {"this_property": ["Our DFT code, r²SCAN DFPT permittivity and Born charges with their ground state (20 atoms, 54 k-points, further k-points of its own for the field's response): 11 s on 16 vCPUs (AMD EPYC).", "Our DFT code, RPA@r²SCAN dielectric matrix at one q-point with its ground state (20 atoms, 4 k-points, 1,177 empty bands, 150 eV screening cutoff): 27 s on 16 vCPUs (AMD EPYC).", "Our DFT code, DD-RSH-CAM single point (20 atoms, 3×3×3 k-mesh): 38 s on 16 vCPUs (AMD EPYC).", "Our DFT code, DD-RSH-CAM's screened stand-in single point with band energies (20 atoms, 3×3×3 k-mesh, bands at 6 k-points): 99 s on 16 vCPUs (AMD EPYC).", "Our DFT code, r²SCAN single point (20 atoms, 54 k-points): 10 s on 4 vCPUs (Intel Xeon 6975P-C).", "Our DFT code, HSE06 single point with band energies (20 atoms, 3×3×3 k-mesh, bands at 6 k-points): 87 s on 16 vCPUs (AMD EPYC).", "Our DFT code, r²SCAN single point with band energies (20 atoms, 81 k-points, bands at 4 k-points): 8 s on 4 vCPUs (AMD EPYC 9R45).", "Our DFT code, r²SCAN DFPT Γ-point phonons, permittivity and Born charges with their ground state (20 atoms, 54 k-points, further k-points of its own for the field's response): 1.7 min on 16 vCPUs (Intel Xeon).", "pydefect, finite-size charge corrections, 55 runs: 2 to 5 s each on 4 vCPUs (AMD EPYC), summing to 2.4 min.", "Its runs, timed or not, include those on the perfect crystal, and the semilocal search for the defect's structures."]}}